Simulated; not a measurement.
{"formula": "C6H10CuN2O6S", "space_group": "P-1", "property": "effective masses", "method": {"name": "r²SCAN+rVV10 without spin–orbit coupling or phonons, as the bare bands' conductivity masses, averaged over each edge's carriers at 300 K", "program": "The DFT code and BoltzTraP2 26.3.1"}, "notes": ["A carrier's mass is the harmonic mean over directions.", "The distance to the next band is the least at one k-point, among the states within 0.1 eV of the edge.", "The moments are held in their order, which a real crystal may have lost at 300 K. Another order, even of nearly the same energy, can halve or double a heavy mass.", "Values are capped at 50 mₑ. A heavier mass is only rough, and the interpolation's noise can make it far too light.", "Coordinates of k are in the reciprocal axes of the conventional cell.", "The remaining notes are on the crystal's structure and ground state.", "r²SCAN binds monovalent Cu in oxides too weakly against divalent Cu and the metal, by about 0.1 eV for each Cu atom in our test against measurement. So it makes Cu₂O unstable against CuO and Cu, though the real one is stable.", "Without a U, the gap in r²SCAN+rVV10 of a compound with moments on an open d shell can be several times too narrow.", "r²SCAN+rVV10 can choose the wrong magnetic order, or give one to a crystal that really has none."], "caution": "Some of these results are doubtful; see the notes after them.", "values": {"electron_mass_mₑ": 22, "electron_masses_by_direction_mₑ": {"at 12° from a": 9.3, "at 12° from b": 38, "normal to the ab plane": "over 50"}, "electron_density_of_states_mass_mₑ": 11, "effective_density_of_conduction_states_at_300_K_per_cm3": 9e+20, "conduction_bottom_at": "zone-boundary point k = (0, 0.5, 0.5)", "distance_to_the_next_conduction_band_of_its_spin_eV": 2.45, "hole_mass_mₑ": "over 50", "hole_masses_by_direction_mₑ": {"at 24° from the normal to the ac plane": "over 50", "at 32° from the normal to the bc plane": "over 50", "at 3° from [111]": "over 50"}, "hole_density_of_states_mass_mₑ": 21, "effective_density_of_valence_states_at_300_K_per_cm3": 2.4e+21, "valence_top_at": "zone-boundary point k = (0.5, 0.5, 0.5)", "distance_to_the_next_valence_band_of_its_spin_eV": 0.35}, "structure": {"cell": {"a": 6.384, "b": 7.17, "c": 12.41, "alpha": 82.41, "beta": 79.81, "gamma": 66.75}, "sites": [["N", "2i", 0.0509, 0.2713, 0.0431], ["N", "2i", 0.2038, 0.6445, 0.0851], ["H", "2i", 0.0736, 1.0157, 0.7469], ["H", "2i", 0.0842, 0.6179, 0.1458], ["H", "2i", 0.1752, 0.2989, -0.0152], ["H", "2i", 0.1865, 0.2195, 0.1912], ["H", "2i", 0.191, 0.7489, 0.7348], ["H", "2i", 0.2446, -0.0029, 0.1237], ["H", "2i", 0.2615, 0.8739, 0.4583], ["H", "2i", 0.3536, 0.6466, 0.1038], ["H", "2i", 0.4812, 0.3676, 0.7162], ["H", "2i", 0.5308, 0.1171, 0.3819], ["Cu", "2i", 0.0627, 0.4461, 0.5952], ["C", "2i", 0.115, 0.1469, 0.1437], ["C", "2i", 0.1056, 0.8682, 0.7917], ["C", "2i", 0.1383, 0.7235, 0.9892], ["C", "2i", 0.1832, 0.7597, 0.4696], ["C", "2i", 0.3486, 0.3502, 0.783], ["C", "2i", 0.3695, 0.2351, 0.4164], ["O", "2i", 0.0892, 0.7489, 0.391], ["O", "2i", 0.1612, 0.3647, 0.7558], ["O", "2i", 0.1994, 0.6543, 0.5594], ["O", "2i", 0.236, 0.3445, 0.3496], ["O", "2i", 0.3391, 0.2424, 0.519], ["O", "2i", 0.3958, 0.3189, 0.8792], ["S", "2i", 0.2949, 0.8353, 0.893]], "relaxed_in": "r²SCAN+rVV10", "starting_structure": "a measured one from the Crystallography Open Database"}, "ground_state": {"method": "r²SCAN+rVV10", "program": "dft", "energy_above_hull_meV_per_atom": 202, "magnetic_order": "antiferromagnetic"}, "notes_on_the_results": {"notes": ["Electrons, whose edge lies at the zone-boundary point k = (0, 0.5, 0.5): 9.34 mₑ at 12° from a, 37.6 at 12° from b and over 100000 normal to the ab plane, with a harmonic mean of 22.4. Their density-of-states mass, with all bands and valleys, is 10.9 mₑ. At the edge's own wavevector, the next band of its spin lies 2.66 eV higher. Among the states within 0.1 eV of the edge, that vertical distance falls to about 2.45 eV.", "Holes, whose edge lies at the zone-boundary point k = (0.5, 0.5, 0.5): 190 mₑ at 24° from the normal to the ac plane, 400 at 32° from the normal to the bc plane and 510 at 3° from [111], with a harmonic mean of 310. Their density-of-states mass, with all bands and valleys, is 21.0 mₑ. At the edge's own wavevector, the next band of its spin lies 0.36 eV lower. Among the states within 0.1 eV of the edge, that vertical distance falls to about 0.35 eV.", "HSE06 puts the valence top at zone-boundary point k = (0.5, 0.5, 0), so the holes' masses may differ from these.", "The gap of these bands, 1.49 eV, is well under HSE06's, 3.59, but HSE06 can overstate the gaps of such compounds, so either may be the nearer.", "The remaining notes are on the crystal's structure and ground state.", "Its volume ends 7% smaller than in the measured structure from which it began. The calculation leaves out thermal and zero-point expansion."], "on_the_method": {"known_error": "We have no test on magnets or on crystals of molecules or on bands as narrow as its electrons' and holes', whose masses depend strongly on the functional, and whose real carriers often hop as small polarons."}}, "run_times": {"this_property": ["r²SCAN+rVV10 single point with band energies, 4 runs (52 atoms, 90 k-points, spin-polarised): from 2.1 min (bands at 62 k-points) to 7.9 min (bands at 320 k-points) on 16 vCPUs (Intel Xeon), summing to 20 min.", "BoltzTraP2, band interpolation and Boltzmann transport (52 atoms, 8 bands, 62 irreducible k-points): 5 s on 4 vCPUs (Intel Xeon).", "Together these used 5.4 vCPU-hours."]}}